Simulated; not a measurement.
{"formula": "MgCo6Ge6", "space_group": "P6/mmm", "property": "Bader charges", "method": {"name": "r²SCAN, with Bader's analysis of the density", "program": "our DFT code", "known_error": "In our tests on over 100 crystals, our DFT code's and VASP's mean charges of an element differed by 0.01 e in the median, and by about 0.3 e at most, in perchlorates, where our DFT code's match a calculation with all the electrons."}, "notes": ["Sites are numbered by element in the order of the structure's list, and are given only where an element's atoms differ by 0.05 e or more.", "A Bader charge is not an oxidation state: in a salt it's usually smaller, and in an alloy it also counts how the atoms share the space.", "Our own script averages the atoms' charges, and gives any maximum of the density on a bond between two like atoms of a non-metal or metalloid to those atoms.", "Electrons between the atoms, as in an electride, count as an atom's unless the density has a maximum there.", "The remaining notes are on the crystal's structure and ground state.", "r²SCAN puts the magnetic metals Cr, Fe and Co too low in energy beside many of their compounds, so one that has been made can seem unstable, most of all where that element is among its competing phases."], "values": {"mean_charges_e": {"Mg": 1.66, "Co": -0.19, "Ge": -0.09}, "charges_of_unlike_sites_e": {"Ge1": -0.28, "Ge2": 0.16, "Ge3": -0.15}, "mean_basin_volumes_Å3": {"Mg": 5.5, "Co": 11.5, "Ge": 15.3}}, "structure": {"cell": {"a": 5.017, "c": 7.622}, "sites": [["Mg", "1a", 0, 0, 0], ["Co", "6i", 0.5, 0, 0.2502], ["Ge", "2c", "1/3", "2/3", 0], ["Ge", "2d", "1/3", "2/3", 0.5], ["Ge", "2e", 0, 0, 0.3373]], "relaxed_in": "r²SCAN", "starting_structure": "a measured one from the Crystallography Open Database"}, "ground_state": {"method": "r²SCAN", "program": "our DFT code", "energy_above_hull_meV_per_atom": 50, "magnetic_order": "none"}, "run_times": {"this_property": ["Our DFT code, r²SCAN single point with Bader charges (13 atoms, 700 k-points): 37 s on 4 vCPUs (AMD EPYC)."]}}